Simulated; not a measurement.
{"formula": "BaCoO2", "space_group": "P3_121", "property": "effective masses", "method": {"name": "r²SCAN+U without spin–orbit coupling or phonons, as the bare bands' conductivity masses, averaged over each edge's carriers at 300 K", "program": "The DFT code and BoltzTraP2 26.3.1"}, "notes": ["A carrier's mass is the harmonic mean over directions.", "The distance to the next band is the least at one k-point, among the states within 0.1 eV of the edge.", "The moments are held in their order, which a real crystal may have lost at 300 K. Another order, even of nearly the same energy, can halve or double a heavy mass.", "These masses can depend strongly on the U, and with the same U two codes differed by a quarter in one of our tests. Real carriers in such a crystal may hop as small polarons, which are left out.", "The remaining notes are on the crystal's structure and ground state.", "In our tests on oxides, the gap in r²SCAN with a U missed measured ones by 0.5 eV on average, and was about as often too wide as too narrow.", "r²SCAN+U can choose the wrong magnetic order, or give one to a crystal that really has none."], "caution": "Some of these results are doubtful; see the notes after them.", "structure": {"cell": {"a": 5.886, "c": 6.731}, "sites": [["Ba", "3a", 0.346, 0, "1/3"], ["Co", "3b", 0.4151, 0, "5/6"], ["O", "6c", 0.1259, 0.7, 0.9589]], "relaxed_in": "r²SCAN+U (U = 2.3 eV on Co)", "starting_structure": "a calculated one from the Materials Project"}, "values": {"electron_mass_mₑ": 0.63, "electron_masses_by_direction_mₑ": {"in the ab plane": 0.64, "along c": 0.61}, "electron_density_of_states_mass_mₑ": 0.61, "effective_density_of_conduction_states_at_300_K_per_cm3": 1.2e+19, "distance_to_the_next_conduction_band_of_its_spin_eV": 0.45, "hole_mass_mₑ": 6.2, "hole_masses_by_direction_mₑ": {"in the ab plane": 6.5, "along c": 5.8}, "hole_density_of_states_mass_mₑ": 4.7, "effective_density_of_valence_states_at_300_K_per_cm3": 2.5e+20, "distance_to_the_next_valence_band_of_its_spin_eV": 0.0}, "ground_state": {"method": "r²SCAN+U", "program": "dft", "energy_above_hull_meV_per_atom": 0, "magnetic_order": "antiferromagnetic"}, "notes_on_the_results": {"notes": ["The magnetic cell is twice as large as the crystal's primitive cell. That folds the bands, so the next band can be the same one, brought from another wavevector."], "on_the_method": {"known_error": "We have no test on magnets or on bands as narrow as its holes', whose masses depend strongly on the functional and the U, and whose real carriers often hop as small polarons."}}, "run_times": {"this_property": ["r²SCAN+U single point with band energies, 6 runs (24 atoms, 144 k-points, spin-polarised): from 32 s (bands at 19 k-points) to 8.3 min (bands at 320 k-points) on 16 vCPUs, summing to 19 min.", "BoltzTraP2, band interpolation and Boltzmann transport (24 atoms, 16 bands, 166 irreducible k-points): 14 s on 4 vCPUs (AMD EPYC).", "Together these used 5.0 vCPU-hours."]}}